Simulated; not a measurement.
{"formula": "Mn3Ni", "space_group": "I4/mmm", "property": "magnetic moments under pressure", "method": {"name": "r²SCAN, from cells of slightly less and more volume with the shape and atoms relaxed, at 0 K", "program": "dft", "known_error": "In our tests of r²SCAN on three strongly magnetic metals, the net moment's fall with pressure was within 12% of the measured one in two of them, but three times too small in YFe₂, and in 29 crystals whose d ln m/d ln V was 1 or more, another meta-GGA found no magnetic order in half, and typically differed by a factor of two in the rest."}, "notes": ["r²SCAN can give V, Cr or Mn moments that are too large, or that the real metal lacks, and may then make it far too soft. In one test, on ten metals in which a third or more of the atoms were of those elements and had at least 1 μB, three bulk moduli were 24 to 43% below the measured ones, and the rest within 18%.", "The remaining notes are on the crystal's structure and ground state.", "r²SCAN can give a metal moments that are too large, or that the real one lacks, and can choose the wrong order.", "r²SCAN's large moments on Mn made several metals' volumes over 5% too large in our tests."], "caution": "The crystal's structure or ground state is in some doubt; see the notes after the results.", "values": {"log_moment_slope_with_log_volume": 0.57, "hydrostatic_bulk_modulus_GPa": 110}, "structure": {"cell": {"a": 4.172, "c": 12.263}, "sites": [["Mn", "4c", 0, 0.5, 0], ["Mn", "4d", 0, 0.5, 0.25], ["Mn", "4e", 0, 0, 0.1296], ["Ni", "4e", 0, 0, 0.3766]], "relaxed_in": "r²SCAN", "starting_structure": "a calculated one from the Alexandria database"}, "ground_state": {"method": "r²SCAN", "program": "dft", "energy_above_hull_meV_per_atom": 43, "magnetic_order": "ferrimagnetic"}, "notes_on_the_results": {"notes": ["With 2% less and more volume (steps of 0.02 in ln V), and the shape and atoms relaxed, in the same magnetic order, the pressure changes by +2.30 and −2.11 GPa, which is a bulk modulus of 110 GPa. Each 1% of volume changes a by 0.32% and c by 0.36%.", "The integral of the spin density's size, which is 3.15 μB per atom, changes by −1.16% when squeezed and by +1.12% when stretched, so d ln m/d ln V is 0.57. The net moment changes by −0.005 and +0.006 μB per formula unit.", "The remaining notes are on the crystal's structure and ground state.", "The crystal's relaxation moved far from the starting structure.", "Another structure of this formula, one built by analogy with a form of Mn₃Fe, in space group P4/mmm, lies 36 meV per atom below the crystal."]}, "run_times": {"this_property": ["r²SCAN relaxation in a fixed cell, 5 runs (8 atoms, 800 k-points, spin-polarised): from 16 s to 18 s (both of those: 3 steps) on 16 vCPUs (AMD EPYC), summing to 84 s."]}}